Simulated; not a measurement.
{"formula": "CuCdGaS3", "space_group": "Cm", "property": "Seebeck coefficient against doping and temperature", "of": {"carriers": "holes"}, "method": {"name": "Boltzmann equation at a constant relaxation time, on HSE06's bands with spin–orbit coupling, as our own script fitted them to its levels and r²SCAN's", "program": "The DFT code and BoltzTraP2 26.3.1", "known_error": "In our tests on 16 doped crystals with gaps under 1 eV in r²SCAN, it missed 66 measured coefficients by 20 μV/K in the median, and nine in ten by under 70."}, "notes": ["BoltzTraP2 interpolated the bands from 408 k-points that symmetry leaves distinct, and misses further points near the edges by about 1 meV.", "Each mass is that of one parabolic band with as many holes and the same conductivity or Seebeck coefficient.", "While one sign of carrier conducts, the coefficient depends on how the relaxation time changes with energy, and not on its length. The second set of values has scattering in proportion to the density of states, which in doped crystals missed measurements by more, nearly always falling short, and sometimes had the wrong sign.", "The highest power factor is sought among the dopings of 10¹⁷ to 10²¹ per cm³ that give the coefficient the carriers' own sign, and leave the Fermi level within 0.5 eV of the gap.", "Doping only moves the Fermi level in the static crystal's bands, which is crude at 10²¹ per cm³. Phonon drag and polarons are left out, and whether the crystal can be so doped or so heated isn't calculated.", "The remaining notes are on the crystal's structure and ground state.", "r²SCAN puts Cu's and Ag's filled d levels too high, so such a compound's gap is typically 0.6 to 1.1 eV too narrow, and can close."], "caution": "Some of these results are doubtful; see the notes after them.", "structure": {"cell": {"a": 12.859, "b": 3.847, "c": 5.548, "beta": 115.39}, "sites": [["Cu", "2a", 0, 0, 0], ["Cd", "2a", 0.3315, 0, 0.3166], ["Ga", "2a", 0.6579, 0, 0.6318], ["S", "2a", 0.1497, 0, 0.87], ["S", "2a", 0.5075, 0, 0.2279], ["S", "2a", 0.8307, 0, 0.6121]], "relaxed_in": "r²SCAN", "starting_structure": "a calculated one, made by putting other elements into a structure from the Materials Project or the Crystallography Open Database and relaxing it with the learned potential PET-OMat"}, "values": {"net_doping_per_cm3": [1e+18, 1e+19, 1e+20, 1e+21], "seebeck_coefficient_microvolt_per_K": {"300 K": [569, 371, 179, 34], "600 K": [638, 440, 244, 71], "900 K": [680, 483, 286, 106]}, "seebeck_coefficient_with_scattering_by_density_of_states_microvolt_per_K": {"300 K": [533, 337, 156, 16], "600 K": [611, 413, 218, 38], "900 K": [639, 450, 252, 63]}, "seebeck_coefficient_by_axis_microvolt_per_K": {"best conducting": {"300 K": [570, 372, 179, 34], "600 K": [639, 440, 244, 71], "900 K": [680, 482, 284, 103]}, "second": {"300 K": [566, 369, 177, 31], "600 K": [635, 437, 240, 64], "900 K": [675, 478, 280, 100]}, "third": {"300 K": [568, 371, 189, 78], "600 K": [704, 508, 319, 190], "900 K": [821, 634, 440, 269]}}, "conductivity_over_relaxation_time_1e18_per_ohm_m_s": {"300 K": [0.04, 0.4, 3.8, 28], "600 K": [0.035, 0.35, 3.4, 27], "900 K": [0.031, 0.31, 3.0, 25]}, "conductivity_over_relaxation_time_by_axis_1e18_per_ohm_m_s": {"best conducting": {"300 K": [0.098, 0.97, 9.4, 70], "600 K": [0.086, 0.86, 8.4, 66], "900 K": [0.076, 0.76, 7.4, 61]}, "second": {"300 K": [0.021, 0.21, 2.0, 14], "600 K": [0.018, 0.18, 1.7, 13], "900 K": [0.015, 0.15, 1.5, 12]}, "third": {"300 K": [0.00067, 0.0066, 0.061, 0.87], "600 K": [0.00072, 0.0072, 0.073, 1.1], "900 K": [0.0011, 0.011, 0.11, 1.7]}}, "undoped_seebeck_coefficient_microvolt_per_K": {"900 K": -474}, "undoped_seebeck_coefficient_with_scattering_by_density_of_states_microvolt_per_K": {"900 K": -774}, "undoped_seebeck_coefficient_by_axis_microvolt_per_K": {"best conducting": {"900 K": -176}, "second": {"900 K": -645}, "third": {"900 K": -825}}, "undoped_conductivity_over_relaxation_time_1e18_per_ohm_m_s": {"900 K": 0.0011}, "undoped_conductivity_over_relaxation_time_by_axis_1e18_per_ohm_m_s": {"best conducting": {"900 K": 0.0015}, "second": {"900 K": 0.00095}, "third": {"900 K": 0.00079}}, "undoped_carriers_of_each_sign_per_cm3": {"900 K": 6700000000000000.0}, "fermi_level_below_the_valence_band_top_eV": {"300 K": [-0.11, -0.05, 0.02, 0.2], "600 K": [-0.27, -0.15, -0.02, 0.19], "900 K": [-0.45, -0.27, -0.09, 0.17]}, "conductivity_mass_in_electron_masses": {"300 K": [0.71, 0.71, 0.74, 0.99], "600 K": [0.81, 0.81, 0.83, 1.1], "900 K": [0.91, 0.92, 0.93, 1.1]}, "seebeck_mass_in_electron_masses": {"300 K": [1.8, 1.8, 1.7, 1.1], "600 K": [1.5, 1.5, 1.5, 1.2], "900 K": [1.4, 1.4, 1.4, 1.3]}, "highest_power_factor_over_relaxation_time_1e10_W_per_m_K2_s": {"300 K": 12, "600 K": 23, "900 K": 33}, "doping_at_that_power_factor_per_cm3": {"300 K": 1e+20, "600 K": 2e+20, "900 K": 4e+20}, "seebeck_coefficient_at_that_power_factor_microvolt_per_K": {"300 K": 167, "600 K": 171, "900 K": 172}, "gap_of_these_bands_eV": 1.42}, "ground_state": {"method": "r²SCAN", "program": "dft", "energy_above_hull_meV_per_atom": 28, "magnetic_order": "none"}, "notes_on_the_results": {"notes": ["The bands are r²SCAN's, corrected by a fit to HSE06's own levels at 59 k-points. Near the edges the fit misses a point that is left out of it by about 2 meV, on average.", "The bands have a gap of 1.42 eV, against a gap of 0.56 eV in r²SCAN with spin–orbit coupling.", "Within 0.3 eV of their top, the valence bands have maxima at Γ (one valley).", "The undoped values hang on the gap, and the coefficient above all on the assumption that electrons and holes have the same relaxation time. At 900 K they hold only for a perfect crystal, since a real one's defects can outnumber so few carriers. At 900 K the coefficient can be tens of μV/K off, since the sums count no state over 18 kT from the Fermi level. At 300 and 600 K the gap is too wide for the sums to give them.", "The values without an axis are for grains of all orientations side by side. In so low a symmetry the axes are the conductivity's principal ones, which are found anew at each doping and temperature. It can conduct under 5% as well along the third as it does at best, so the coefficient there is of little use, and a few carriers of the other sign can set it."]}, "run_times": {"this_property": ["r²SCAN+SOC single point with band energies, 7 runs (6 atoms, 144 k-points): from 13 s (bands at 5 k-points) to 22 s (bands at 173 k-points) on 16 vCPUs (AMD EPYC), summing to 2.0 min.", "Gaussian-process model of a hybrid's correction to the bands, 3 runs: 2 to 3 s each on 4 vCPUs (Intel Xeon), summing to 7 s.", "HSE06+SOC single point with band energies, 2 runs (6 atoms, 48 k-points, light settings): 92 s (bands at 18 k-points) and 96 s (bands at 23 k-points) on 16 vCPUs (AMD EPYC).", "BoltzTraP2, band interpolation and Boltzmann transport (6 atoms, 8 bands, 408 irreducible k-points): 32 s on 4 vCPUs (Intel Xeon).", "BoltzTraP2, band interpolation and search for valleys (6 atoms, 8 bands, 408 irreducible k-points): 31 s on 4 vCPUs (Intel Xeon).", "Together these used 87 vCPU-minutes."]}}